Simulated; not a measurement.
{"formula": "Fe4Rh5Pt", "space_group": "P4/mmm", "property": "relaxed structure and formation energy", "method": {"name": "r²SCAN", "program": "dft", "known_error": "On magnetic metals in our tests, it missed measured formation enthalpies by 0.08 eV per atom and volumes by 2% on average. Its competing phases and elements may have used any of our builds. Put on one zero, their energies agreed within 0.13 meV per atom in nine of ten, but about one magnetic run in fifty ended in another state."}, "notes": ["A learned potential took the relaxation's first steps, and DFT finished it. No distortion of lower symmetry was looked for, except any that an order of spins or orbitals brings, so the crystal may be unstable against one.", "The values with spin–orbit coupling rest on a further run, with no atom moved and the spins started along c. All the others leave it out.", "The hull is built from a list of measured and predicted phases of these elements, in the same method. Most of those were relaxed by a learned potential and then loosely by DFT, which in a few left the potential's cell as it was.", "In our tests the cohesive energies of 22 transition metals missed by 0.4 eV per atom on average, and a compound carries its elements' errors in proportion.", "The states at the Fermi level are averaged over about 0.1 eV.", "A label such as Fe1 counts that element's sites, in the structure's order.", "The formation energy is relative to ferromagnetic bcc Fe, fcc Rh and fcc Pt.", "Our list of phases has no other structure of this formula, so none was compared.", "r²SCAN puts the magnetic metals Cr, Fe and Co too low in energy beside many of their compounds, so one that has been made can seem unstable, most of all where that element is among its competing phases. In our tests, the formation energies of CoSb, Co₂P, Zr₂Co, HfCo₂, FeGe, FeSi and Cr₃Si lay about 0.1 to 0.2 eV per atom above measured ones, but those of Pt's alloys with Cr or Fe (CrPt₃, FePt, FePt₃ and Fe₃Pt) lay about as far below.", "The magnetic orders were compared without spin–orbit coupling, which is strong on Rh, and can change which is lowest.", "r²SCAN can give a metal moments that are too large, or that the real one lacks, and can choose the wrong order."], "caution": "Some of these results are doubtful; see the notes after them.", "structure": {"cell": {"a": 2.969, "c": 15.566}, "sites": [["Fe", "2g", 0, 0, 0.0976], ["Fe", "2g", 0, 0, 0.2932], ["Rh", "1c", 0.5, 0.5, 0], ["Rh", "2h", 0.5, 0.5, 0.1929], ["Rh", "2h", 0.5, 0.5, 0.3815], ["Pt", "1b", 0, 0, 0.5]], "relaxed_in": "r²SCAN", "before_relaxation": {"source": "a calculated one from the Alexandria database", "space_group": "P4/mmm", "cell": {"a": 2.711, "c": 18.34}, "sites": [["Fe", "2g", 0, 0, 0.0978], ["Fe", "2g", 0, 0, 0.2935], ["Rh", "1c", 0.5, 0.5, 0], ["Rh", "2h", 0.5, 0.5, 0.1958], ["Rh", "2h", 0.5, 0.5, 0.3896], ["Pt", "1b", 0, 0, 0.5]]}}, "values": {"formation_energy_eV_per_atom": -0.184, "energy_above_hull_meV_per_atom": 41, "cohesive_energy_eV_per_atom": 5.34, "band_gap_eV": 0.0, "states_at_fermi_level_per_eV_per_atom": 0.54, "unenhanced_sommerfeld_coefficient_mJ_per_K2_per_mol_of_atoms": 1.27, "density_g_per_cm3": 11.29, "volume_Å3_per_atom": 13.72, "magnetic_order": "ferromagnetic", "kind_of_order_is_decided_in_this_method": true, "net_moment_μB_per_formula_unit": 19.16, "formation_energy_with_spin_orbit_eV_per_atom": -0.18, "band_gap_with_spin_orbit_eV": 0.0, "states_at_fermi_level_with_spin_orbit_per_eV_per_atom": 0.56, "dimensions_of_bonding": 3, "is_polar": false, "nearest_neighbours_Å": {"Fe–Rh": 2.51, "Rh–Pt": 2.79}, "neighbours": {"Fe1": "8 Rh (4 at 2.57 and 4 at 2.59 Å) and 6 Fe (4 at 2.97 and 2 at 3.04 Å)", "Fe2": "8 Rh (4 at 2.51 and 4 at 2.62 Å) and 5 Fe (4 at 2.97 and 1 at 3.04 Å)", "Rh1": "8 Fe at 2.59 Å and 6 Rh (4 at 2.97 and 2 at 3.00 Å)", "Rh2": "8 Fe (4 at 2.57 and 4 at 2.62 Å) and 6 Rh (1 at 2.94, 4 at 2.97 and 1 at 3.00 Å)", "Rh3": "4 Fe at 2.51 Å, 4 Pt at 2.79 Å and 5 Rh (1 at 2.94 and 4 at 2.97 Å)", "Pt": "8 Rh at 2.79 Å and 4 Pt at 2.97 Å"}, "shortest_distances_of_other_pairs_Å": {"Fe–Pt": 3.22}, "lowest_mixture_of_other_formulas": [{"formula": "FeRh", "space_group": "Pm-3m", "share_of_atoms": 0.6, "formation_energy_eV_per_atom": -0.235, "structure_is_from": "the Materials Project"}, {"formula": "FeRh2Pt", "space_group": "P4/mmm", "share_of_atoms": 0.4, "formation_energy_eV_per_atom": -0.21, "structure_is_from": "OQMD"}], "energy_above_that_mixture_meV_per_atom": 41}, "notes_on_the_results": {"notes": ["The crystal's relaxation moved far from the starting structure."]}, "run_times": {"relaxation_and_ground_state": ["The learned potential PET-OMat, first guess at the structure, which DFT may not use (10 atoms): 9 s on 4 vCPUs (AMD EPYC).", "r²SCAN single point, 15 runs: from 19 s (10 atoms, 288 k-points, light settings) to 68 s (20 atoms, 128 k-points, spin-polarised, light settings) on 4 vCPUs (Intel Xeon), summing to 9.1 min.", "r²SCAN single point, 24 runs (spin-polarised): from 7 s (20 atoms, 144 k-points, light settings) to 79 s (40 atoms, 108 k-points, light settings) on 16 vCPUs, summing to 9.8 min.", "r²SCAN relaxation, 5 runs (spin-polarised): from 22 s (20 atoms, 168 k-points, 5 steps) to 56 s (20 atoms, 338 k-points, 4 steps) on 16 vCPUs, summing to 3.2 min.", "r²SCAN single point with band energies (10 atoms, 676 k-points, bands at 169 k-points, spin-polarised): 53 s on 16 vCPUs (Intel Xeon).", "r²SCAN single point with density of states (10 atoms, 162 k-points, 1,296-point k-mesh for the density of states, spin-polarised): 17 s on 16 vCPUs (Intel Xeon).", "r²SCAN+SOC single point with density of states (10 atoms, 162 k-points, 1,296-point k-mesh for the density of states): 72 s on 16 vCPUs (Intel Xeon).", "Together these used 4.7 vCPU-hours."]}}